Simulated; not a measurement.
{"formula": "Y3BiO7", "space_group": "P-1", "property": "point defect", "of": {"defect": "interstitial Bi"}, "method": {"name": "DD-RSH-CAM supercell at one k-point, with the atoms held where r²SCAN left them after a search in PBEsol, and corrected for its size", "program": "VASP 6.6.1, with our DFT code for the band gap and the permittivities, and pydefect 0.10.1 for the correction"}, "notes": ["Charges from +5 to +1 were calculated, in a supercell of 66 atoms whose images lie 9.9 Å apart. There, at one mean-value k-point, away from Γ, VASP relaxed 19 defect structures with PBEsol, and then, with r²SCAN, the best at each charge that the defect held. A relaxation stops, often at its first step in the second functional, once it is predicted to gain under 4 meV more in the first or 8 meV in the second, and that gain is counted. One that runs out of steps may have up to 50 meV left. The size correction (after Kumagai and Oba) uses a static permittivity of 15 to 21 by axis.", "Only its likeliest places were calculated, so a lower one may have been missed. Only the nearest neighbours are listed, so longer bonds may be left out.", "In our tests on nine oxides of Zn, Cd or main-group metals, DD-RSH-CAM's gap was always wider than the measured one, by 0.7 eV on average. So this gap may be too wide, and levels may lie nearer one edge or both than is given.", "The remaining notes are on the crystal's structure and ground state.", "The gap in r²SCAN is typically 20 to 30% too narrow, by our tests."], "caution": "Some of these results are doubtful; see the notes after them.", "values": {"host_band_gap_eV": 4.2, "stable_charges": null, "transition_levels": [{"charges": "+5/+3", "above_valence_band_eV": null, "below_conduction_band_eV": null}, {"charges": "+3/+1", "above_valence_band_eV": 2.27, "below_conduction_band_eV": 1.93}, {"charges": "+1/0", "above_valence_band_eV": null, "below_conduction_band_eV": null}]}, "structure": {"cell": {"a": 6.497, "b": 6.488, "c": 7.643, "alpha": 73.1, "beta": 89.69, "gamma": 81.3}, "sites": [["Y", "2i", 0.2651, 0.4768, 0.3869], ["Y", "2i", 0.271, 0.4629, 0.8827], ["Y", "2i", 0.462, 0.9944, 0.2516], ["Bi", "1a", 0, 0, 0], ["Bi", "1b", 0, 0, 0.5], ["O", "2i", 0.0672, 0.6517, 0.6206], ["O", "2i", 0.0741, 0.6708, 0.0366], ["O", "2i", 0.1209, 0.9013, 0.2754], ["O", "2i", 0.2964, 0.0712, 0.5145], ["O", "2i", 0.2996, 0.0759, 0.9517], ["O", "2i", 0.4436, 0.3515, 0.1671], ["O", "2i", 0.4545, 0.3624, 0.6555]], "relaxed_in": "r²SCAN", "starting_structure": "a guess, made by putting other elements into another crystal's structure, and relaxing or resizing it with learned potentials"}, "ground_state": {"method": "r²SCAN", "program": "our DFT code", "energy_above_hull_meV_per_atom": 0, "magnetic_order": "none"}, "notes_on_the_results": {"notes": ["VASP then ran DD-RSH-CAM on five of the defect's structures and on the perfect cell, with the atoms held. Those are the states that were stable in r²SCAN or might become so, and the hybrid hasn't tested any other charge. The valence-band top is the perfect cell's highest level, moved by r²SCAN's step from its k-point to the true top, and the gap of 4.2 eV is DD-RSH-CAM's by our DFT code. These values leave out spin–orbit coupling, which widens the ground state's gap by 0.04 eV. DD-RSH-CAM's share of exact exchange falls from 100% at short range to 22% at long range, which is the inverse of the crystal's electronic permittivity, and is half way between at 0.3 Å.", "The study in r²SCAN has these doubts. At a charge of +5, but for the move of the valence-band top to HSE06's, holes are bound hardly more deeply than in the perfect crystal, if at all, and may lie on the host. So that charge isn't counted. Whether a charge more positive than +3 is stable isn't known, since that turns on an energy that this method can't give. No charge more negative than +1 was calculated. The defect may rearrange again to take more carriers, so which of those are stable isn't known. The hybrid ran only on its structures, so a level beside a charge of +5 and 0 isn't settled here either.", "As the Fermi level rises through the gap, the defect's charge seems to go from +5 to +3, then +1, then 0. (+5/+3) isn't settled, and came out 1.63 eV above the valence-band top and 2.57 eV below the conduction-band bottom. It takes more than one electron at once (negative U), and there the charge +4 lies 0.14 eV higher. (+3/+1) lies 2.27 eV above the valence-band top and 1.93 eV below the conduction-band bottom. It takes more than one electron at once (negative U), and there the charge +2 lies 0.15 eV higher. (+1/0) isn't settled: at a charge of 0, its electron might trap itself in so polar a crystal, and no distortion that would trap it was calculated. It isn't known whether the defect can turn negative.", "Counting from the valence-band top, the study from r²SCAN's energies, in HSE06's gap of 3.0 eV, has (+5/+3) at 0.86 eV; (+3/+1) at 1.35 eV; (+1/0) not settled. That puts (+5/+3) 2.19 eV and (+3/+1) 1.70 eV below HSE06's conduction-band bottom. Not all of that study's levels are settled.", "At a charge of +3, it has 6 O at 2.16 to 2.50 Å. At a charge of +1, it has 4 O at 2.14 to 2.36 Å, and one Bi atom has moved 1.2 Å away from it. At a charge of +5, it has 6 O at 2.05 to 2.22 Å, and one Y atom has moved 0.8 Å away from it.", "At a charge of +4, DD-RSH-CAM leaves a force of 0.8 eV/Å, net of any in the perfect cell, on an atom of a localised state that misses being stable by 0.14 eV, so that state might gain up to some tenths of an eV by relaxing.", "At a charge of +5 the correction for the cell's size is 4.8 eV. It takes the charge as a point, and hasn't been tested here at so high a charge, so what rests on that state is less sure than usual.", "The remaining notes are on the crystal's structure and ground state.", "Learned potentials relaxed some other structures of this formula and put them higher, and DFT didn't calculate them, so one may still be lower."], "on_the_method": {"known_error": "This sort of defect wasn't checked systematically, but donors' levels deeper than 0.1 eV were 0.4 eV from measured ones on average, and anion vacancies' 0.2 eV."}}, "run_times": {"this_property": ["Our DFT code, r²SCAN DFPT permittivity and Born charges with their ground state (22 atoms, 60 k-points, further k-points of its own for the field's response): 56 s on 16 vCPUs (AMD EPYC).", "Our DFT code, RPA@r²SCAN dielectric matrix at one q-point with its ground state (22 atoms, 2 k-points, 1,270 empty bands, 150 eV screening cutoff): 38 s on 16 vCPUs (AMD EPYC).", "Our DFT code, DD-RSH-CAM single point (22 atoms, 36 k-points): 3.6 min on 16 vCPUs (AMD EPYC).", "Our DFT code, DD-RSH-CAM's screened stand-in single point with band energies (22 atoms, 36 k-points, bands at 1 k-point): 4.1 min on 16 vCPUs (AMD EPYC).", "Our DFT code, r²SCAN single point (22 atoms, 36 k-points): 11 s on 4 vCPUs (AMD EPYC).", "Our DFT code, HSE06 single point with band energies (22 atoms, 36 k-points, bands at 1 k-point): 3.3 min on 16 vCPUs (AMD EPYC).", "Our DFT code, r²SCAN single point with band energies (22 atoms, 75 k-points, bands at 4 k-points): 8 s on 16 vCPUs (AMD EPYC).", "Our DFT code, r²SCAN DFPT Γ-point phonons, permittivity and Born charges with their ground state (22 atoms, 60 k-points, further k-points of its own for the field's response): 93 s on 16 vCPUs (AMD EPYC).", "pydefect, finite-size charge corrections, 29 runs: 2 to 3 s each on 4 vCPUs, summing to 68 s.", "Its runs, timed or not, include those on the perfect crystal, and the semilocal search for the defect's structures."]}}